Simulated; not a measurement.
{"material": "amorphous SiO₂/largely crystalline HfO₂ with an oxide layer of 75% B and 25% Ga", "family": "dipole layers between amorphous silica and largely crystalline hafnia", "design": {"dopant": "B", "codopant": "Ga", "share": 25}, "added_cations_1e14_per_cm2": {"B": 5.44, "Ga": 1.81}, "method": "Learned potentials made this structure. NEP89 quenched the two films, and PET-MAD relaxed them, and then, with every mass set to 25 u, melted the middle of the stack at 5000 K, held it at 3200 K for 4.5 ps, cooled it to 1400 K in 9 ps and then to 100 K, and relaxed it. r²SCAN at 500 eV (PAW, Γ point, dipole correction) then relaxed it for up to 12 steps, towards 0.12 eV/Å. Atoms tagged 0 stayed where the potentials put them, and those tagged 2 moved as one body. The undoped stacks' and crystalline oxides' values were calculated beforehand in the DFT code, with the same PAW files. A threshold shift is the vacuum step of a blank, which is the same stack with a layer of HfO₂, less this stack's.", "check_against_measurements": "This method missed its check: for six elements, differences between mean shifts were 0.32 V off, where 0.25 was allowed and predicting no change gives 0.44. That supports a large change's direction, and not its size. The other quantities are unchecked. No measured shift was compared for B. No measured shift was compared for Ga.", "limits": "There is no silicon channel, gate metal or fixed charge, and the layer was put at the interface by hand. The potentials have no explicit long-range electrostatics. PET-MAD's energies favour large dipoles more than r²SCAN's do, so it probably exaggerates differences between layers. The slab's free faces can set its gap. The melt's height is fixed by an assumed volume for each oxide, which the added thickness mostly repeats.", "note": "This is one small glass. Its step scatters from glass to glass by 0.6 to 1.2 V, depending on the layer, so only the mean of many is a prediction. A state's shares are as the DFT code divides it among the atoms, and another division would give other shares.", "zero_of_the_shifts": "The blank only adds HfO₂ to HfO₂, which should shift nothing, yet its vacuum step lies 0.26 ± 0.05 V from that of the stack with no layer, for an unknown cause. So the zero of these shifts is unsure by about that much, and those from the blank were mostly more negative than the measured ones.", "threshold_shift_of_all_cells_V": {"mean": 0.026, "standard_error": 0.08, "cells": 128, "mean_from_the_stack_with_no_layer": 0.29}, "r2SCAN": {"vacuum_step_hafnia_less_silica_eV": -1.264, "slab_gap_eV": 4.299, "highest_filled_state_shares": {"Si": 0.0, "O": 0.94, "Hf": 0.03, "B": 0.02, "Ga": 0.01}, "lowest_empty_state_shares": {"Si": 0.0, "O": 0.4, "Hf": 0.59, "B": 0.0, "Ga": 0.0}, "threshold_shift_V": 0.024, "largest_force_left_eV_per_angstrom": 0.417, "dopants": {"B": {"effective_coordination_number": 2.97, "oxygen_bond_angstrom": 1.374, "share_of_its_oxygens_on_Si": 0.29, "share_of_its_oxygens_on_Hf": 0.53}, "Ga": {"effective_coordination_number": 3.8, "oxygen_bond_angstrom": 1.842, "share_of_its_oxygens_on_Si": 0.38, "share_of_its_oxygens_on_Hf": 0.38}}, "Si_O_Si_bridges": 44, "oxygens_on_one_Si": 8, "O_O_bonds": 0}, "structure_from_the_learned_potentials": {"cell_angstrom": [10.5, 10.5, 29.0], "elements": "Si Si O O O O Si Si O Si Si Si O O Si O O O O O Si Si Si O Si Si O O Si Si O Si O O O O O Si Si O O O O O O O O O O O Si O Si O O O Si O O O Si O O O O O O O O Si Si O O O O O Hf Hf Hf O O O Hf O O O O O Hf O Hf O Hf O O O O Hf O O Hf O Hf Hf Hf O O Hf Hf O Hf O O O O O Hf O O O O O Hf Hf Hf O Hf O Hf O O O O O O Hf O O O O O Hf O Hf O B O B O O B B O O Ga O B B O O O Ga O O", "tags": "11101110100010000010101010011111000100001110011001001010010111100110010111211111121212222121212112221222111211222212111221212112221111222222112111111111111111111111", "positions_angstrom": [[1.824, 0.197, 12.294], [8.221, 0.974, 9.403], [1.944, 5.713, 9.765], [2.651, 1.291, 7.402], [5.173, 0.367, 14.9], [8.324, 9.311, 12.439], [4.117, 8.696, 12.454], [8.625, 1.405, 6.293], [7.188, 6.963, 12.729], [2.862, 2.906, 7.333], [1.826, 6.92, 8.686], [10.411, 3.842, 6.243], [4.092, 7.423, 13.4], [6.499, 3.457, 7.566], [7.624, 4.631, 7.61], [4.256, 3.054, 6.411], [7.015, 5.874, 6.786], [8.949, 10.359, 5.87], [5.684, 9.132, 12.23], [7.37, 8.236, 5.744], [9.354, 10.473, 12.027], [3.783, 0.12, 7.44], [3.165, 4.672, 9.982], [3.461, 9.398, 6.409], [7.1, 8.376, 11.952], [7.291, 8.768, 8.951], [8.755, 1.414, 7.936], [10.3, 9.079, 16.135], [9.149, 4.223, 13.246], [7.751, 3.946, 10.5], [8.063, 3.199, 13.916], [4.172, 4.023, 14.526], [2.096, 7.242, 5.539], [6.136, 8.044, 8.061], [7.091, 1.838, 5.807], [2.629, 3.536, 14.441], [9.135, 4.276, 7.156], [0.604, 6.722, 6.027], [6.324, 7.329, 6.597], [3.176, 3.6, 8.791], [1.768, 1.735, 12.748], [0.338, 10.056, 12.55], [7.804, 2.374, 10.083], [7.843, 4.937, 9.174], [9.776, 2.42, 5.661], [7.349, 8.04, 10.379], [1.553, 8.385, 9.322], [1.421, 3.504, 6.826], [3.222, 7.095, 7.862], [8.902, 4.279, 11.615], [3.409, 7.758, 6.384], [8.639, 8.682, 7.992], [4.855, 4.526, 11.598], [4.869, 7.239, 5.875], [3.528, 8.384, 10.974], [10.0, 7.893, 5.762], [8.78, 8.806, 6.343], [2.055, 0.099, 10.698], [7.026, 10.352, 9.198], [6.332, 3.998, 11.279], [1.332, 2.644, 14.021], [4.795, 4.754, 13.186], [3.429, 3.71, 11.299], [5.224, 0.85, 7.215], [3.758, 9.966, 8.901], [0.146, 3.704, 13.62], [4.511, 5.573, 10.36], [0.204, 5.249, 5.406], [0.657, 6.54, 7.644], [2.72, 9.334, 9.951], [5.748, 2.313, 6.694], [9.304, 0.276, 10.418], [3.661, 2.48, 19.72], [6.17, 2.576, 19.919], [7.901, 2.559, 23.588], [6.24, 4.335, 17.973], [7.578, 5.943, 18.233], [4.824, 4.329, 19.405], [5.104, 7.886, 19.444], [2.294, 9.426, 16.008], [1.023, 9.673, 19.954], [2.651, 6.063, 23.582], [10.161, 7.749, 19.387], [10.343, 2.562, 23.531], [9.004, 9.438, 19.336], [7.903, 6.057, 23.584], [2.644, 9.562, 23.586], [10.296, 7.814, 21.575], [9.048, 7.811, 23.161], [4.314, 5.208, 15.592], [6.461, 9.558, 22.061], [0.948, 2.538, 19.899], [9.048, 0.808, 23.163], [0.937, 4.213, 17.875], [7.574, 4.305, 21.772], [3.838, 6.341, 19.098], [1.658, 7.999, 18.592], [3.795, 0.81, 23.161], [5.047, 0.809, 21.577], [7.576, 0.806, 21.775], [2.202, 2.547, 18.283], [5.047, 7.808, 21.574], [3.795, 7.812, 23.158], [3.797, 4.311, 23.163], [10.015, 0.818, 19.4], [6.205, 9.716, 19.998], [0.978, 1.618, 15.233], [1.211, 6.064, 22.055], [7.284, 9.82, 18.069], [6.211, 5.978, 19.932], [6.461, 6.058, 22.06], [7.575, 7.81, 21.773], [5.047, 4.309, 21.578], [10.298, 0.81, 21.576], [8.954, 6.084, 19.685], [10.344, 6.063, 23.528], [2.18, 5.884, 17.99], [8.739, 4.236, 17.876], [5.135, 9.423, 17.896], [2.325, 7.814, 21.767], [2.326, 0.813, 21.77], [7.969, 9.068, 16.394], [6.46, 2.556, 22.061], [7.494, 2.639, 18.352], [1.208, 9.563, 22.056], [8.927, 2.562, 19.801], [4.772, 0.779, 19.373], [10.339, 9.563, 23.531], [1.212, 2.562, 22.058], [2.65, 2.562, 23.587], [3.458, 1.04, 17.629], [1.995, 6.934, 16.283], [0.979, 5.948, 19.796], [3.408, 9.372, 19.633], [5.086, 9.558, 23.529], [9.048, 4.307, 23.159], [5.092, 2.558, 23.535], [5.094, 6.062, 23.534], [7.896, 9.559, 23.594], [2.326, 4.312, 21.772], [3.387, 4.202, 17.947], [10.11, 4.275, 19.428], [10.298, 4.308, 21.573], [4.179, 10.164, 16.368], [8.935, 1.339, 12.797], [7.877, 1.957, 13.398], [6.794, 6.529, 15.031], [5.642, 1.524, 14.376], [0.815, 0.947, 17.851], [8.753, 5.646, 13.936], [2.684, 8.048, 16.037], [9.186, 8.499, 16.599], [4.085, 8.048, 15.963], [6.756, 7.742, 18.287], [0.742, 0.093, 16.183], [5.108, 2.714, 14.787], [2.122, 9.032, 19.356], [7.578, 6.385, 13.924], [6.664, 1.36, 13.485], [9.3, 7.364, 17.479], [6.137, 1.114, 17.851], [4.962, 6.74, 14.842], [3.075, 9.886, 13.003], [8.604, 0.963, 17.898]]}, "structure_after_r2SCAN": {"cell_angstrom": [10.5, 10.5, 29.0], "elements": "Si Si O O O O Si Si O Si Si Si O O Si O O O O O Si Si Si O Si Si O O Si Si O Si O O O O O Si Si O O O O O O O O O O O Si O Si O O O Si O O O Si O O O O O O O O Si Si O O O O O Hf Hf Hf O O O Hf O O O O O Hf O Hf O Hf O O O O Hf O O Hf O Hf Hf Hf O O Hf Hf O Hf O O O O O Hf O O O O O Hf Hf Hf O Hf O Hf O O O O O O Hf O O O O O Hf O Hf O B O B O O B B O O Ga O B B O O O Ga O O", "tags": "11101110100010000010101010011111000100001110011001001010010111100110010111211111121212222121212112221222111211222212111221212112221111222222112111111111111111111111", "positions_angstrom": [[1.799, 0.402, 12.2], [8.202, 1.003, 9.404], [1.946, 5.724, 9.77], [2.651, 1.291, 7.402], [4.696, 0.975, 14.684], [8.338, 9.417, 12.441], [4.132, 8.965, 12.388], [8.625, 1.405, 6.293], [7.03, 7.232, 12.909], [2.862, 2.906, 7.333], [1.826, 6.92, 8.686], [10.411, 3.842, 6.243], [4.152, 7.735, 13.37], [6.499, 3.457, 7.566], [7.624, 4.631, 7.61], [4.256, 3.054, 6.411], [7.015, 5.874, 6.786], [8.949, 10.359, 5.87], [5.692, 9.391, 12.102], [7.37, 8.236, 5.744], [9.356, 10.594, 12.046], [3.783, 0.12, 7.44], [3.187, 4.704, 9.943], [3.461, 9.398, 6.409], [7.075, 8.54, 11.959], [7.291, 8.768, 8.951], [8.755, 1.414, 7.936], [9.81, 9.628, 15.715], [9.141, 4.439, 13.229], [7.731, 3.977, 10.504], [8.189, 3.346, 13.968], [4.195, 4.381, 14.411], [2.096, 7.242, 5.539], [6.136, 8.044, 8.061], [7.091, 1.838, 5.807], [2.724, 3.722, 14.257], [9.135, 4.276, 7.156], [0.604, 6.722, 6.027], [6.324, 7.329, 6.597], [3.176, 3.6, 8.791], [1.687, 1.958, 12.596], [0.355, 10.22, 12.551], [7.776, 2.407, 10.084], [7.843, 4.937, 9.174], [9.776, 2.42, 5.661], [7.346, 8.079, 10.414], [1.537, 8.394, 9.309], [1.421, 3.504, 6.826], [3.222, 7.095, 7.862], [8.854, 4.404, 11.612], [3.409, 7.758, 6.384], [8.639, 8.682, 7.992], [4.876, 4.671, 11.535], [4.869, 7.239, 5.875], [3.475, 8.502, 10.99], [10.0, 7.893, 5.762], [8.78, 8.806, 6.343], [1.987, 0.193, 10.607], [7.026, 10.352, 9.198], [6.322, 4.043, 11.299], [1.356, 2.942, 13.852], [4.776, 5.118, 13.063], [3.471, 3.812, 11.294], [5.224, 0.85, 7.215], [3.758, 9.966, 8.901], [0.205, 4.056, 13.493], [4.546, 5.618, 10.223], [0.204, 5.249, 5.406], [0.657, 6.54, 7.644], [2.665, 9.392, 9.926], [5.748, 2.313, 6.694], [9.299, 0.364, 10.434], [3.15, 2.966, 19.435], [5.659, 3.097, 19.646], [7.374, 3.074, 23.309], [5.758, 4.851, 17.704], [7.108, 6.451, 17.749], [4.346, 4.856, 19.132], [4.622, 8.371, 19.165], [1.905, 9.779, 15.735], [0.525, 10.16, 19.673], [2.124, 6.578, 23.302], [9.638, 8.253, 19.099], [9.816, 3.076, 23.252], [8.498, 9.943, 19.082], [7.376, 6.572, 23.304], [2.118, 10.077, 23.306], [9.77, 8.329, 21.295], [8.521, 8.325, 22.881], [4.167, 5.571, 15.472], [5.934, 10.073, 21.781], [0.439, 3.035, 19.607], [8.522, 1.322, 22.884], [0.438, 4.713, 17.609], [7.047, 4.82, 21.492], [3.328, 6.844, 18.842], [1.137, 8.495, 18.278], [3.268, 1.325, 22.882], [4.52, 1.324, 21.297], [7.049, 1.321, 21.496], [1.719, 3.029, 17.997], [4.52, 8.323, 21.295], [3.268, 8.326, 22.879], [3.27, 4.826, 22.883], [9.514, 1.329, 19.133], [5.699, 10.212, 19.727], [0.956, 2.003, 15.112], [0.684, 6.578, 21.776], [6.81, 10.324, 17.807], [5.695, 6.503, 19.644], [5.934, 6.572, 21.78], [7.048, 8.325, 21.494], [4.52, 4.824, 21.298], [9.771, 1.325, 21.296], [8.437, 6.602, 19.294], [9.817, 6.577, 23.249], [1.68, 6.367, 17.754], [8.263, 4.72, 17.562], [4.677, 9.954, 17.629], [1.798, 8.329, 21.487], [1.799, 1.328, 21.49], [7.494, 9.609, 16.108], [5.933, 3.071, 21.782], [7.002, 3.153, 18.088], [0.682, 10.078, 21.776], [8.419, 3.088, 19.537], [4.277, 1.278, 19.092], [9.812, 10.078, 23.251], [0.685, 3.077, 21.778], [2.123, 3.077, 23.307], [2.971, 1.497, 17.358], [1.665, 7.307, 15.99], [0.458, 6.464, 19.544], [2.904, 9.838, 19.329], [4.559, 10.073, 23.249], [8.521, 4.822, 22.879], [4.565, 3.073, 23.255], [4.567, 6.577, 23.255], [7.369, 10.074, 23.314], [1.799, 4.827, 21.492], [2.892, 4.7, 17.692], [9.591, 4.793, 19.139], [9.771, 4.823, 21.293], [3.723, 10.644, 16.093], [8.937, 1.451, 12.827], [7.961, 2.076, 13.55], [6.726, 6.738, 15.216], [5.617, 1.932, 14.404], [0.332, 1.389, 17.6], [8.624, 5.821, 13.946], [2.361, 8.425, 15.798], [8.728, 9.051, 16.267], [3.761, 8.46, 15.817], [6.278, 8.24, 17.991], [0.404, 0.494, 15.966], [5.335, 3.239, 14.703], [1.615, 9.516, 19.06], [7.481, 6.589, 14.04], [6.79, 1.466, 13.862], [8.868, 7.931, 17.148], [5.662, 1.628, 17.596], [4.848, 7.135, 14.898], [3.087, 10.158, 12.906], [8.122, 1.473, 17.646]]}, "run_times": ["melt and quench of 2 cells with the learned potential PET-MAD, 64 runs (164 atoms): 2,203 to 5,410 s each on 4 vCPUs (AMD EPYC, Intel Xeon).", "r²SCAN relaxation, 128 runs (164 atoms): 99 to 746 s each on 16 vCPUs (AMD EPYC, Intel Xeon).", "HSE06 single point, 4 runs (164 atoms): 382 to 985 s each on 16 vCPUs (AMD EPYC, Intel Xeon)."]}